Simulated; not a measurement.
{"formula": "Sr2PdTiO6", "space_group": "I4/m", "property": "electric field gradients and quadrupole couplings", "method": {"name": "r²SCAN", "program": "dft", "known_error": "In our tests on 74 crystals, 83 quadrupole couplings of various elements lay typically 10% from the measured ones, and within 25% four times in five, though small ones can be far off."}, "notes": ["The gradients are for atoms at rest. Vzz is the tensor's principal value of largest size. A coupling is the size of eQVzz/h, for the isotope's tabulated quadrupole moment Q (Stone, IAEA, INDC(NDS)-0833, 2021). A site's number counts its element's sites in the structure's order."], "caution": "The crystal's structure or ground state is in some doubt; see the notes after the results.", "values": {"sites": {"Sr": {"Vzz_1e21_V_per_m2": -2.85, "asymmetry": 0.0, "isotope": "87Sr", "quadrupole_coupling_size_MHz": 21.0, "highest_NQR_line_MHz": 3.5}, "Pd": {"Vzz_1e21_V_per_m2": null}, "Ti": {"Vzz_1e21_V_per_m2": 0.77, "asymmetry": 0.0, "Vzz_axis": "along c (towards a neighbouring O)", "isotope": "49Ti", "quadrupole_coupling_size_MHz": 4.59, "highest_NQR_line_MHz": 0.984}, "O1": {"Vzz_1e21_V_per_m2": 12.4, "asymmetry": 0.0, "isotope": "17O", "quadrupole_coupling_size_MHz": 7.7, "highest_NQR_line_MHz": 2.31}, "O2": {"Vzz_1e21_V_per_m2": 12.3, "asymmetry": 0.01, "isotope": "17O", "quadrupole_coupling_size_MHz": 7.62, "highest_NQR_line_MHz": 2.29}}}, "structure": {"cell": {"a": 5.511, "c": 7.886}, "sites": [["Sr", "4d", 0, 0.5, 0.25], ["Pd", "2a", 0, 0, 0], ["Ti", "2b", 0, 0, 0.5], ["O", "4e", 0, 0, 0.2524], ["O", "8h", 0.2202, 0.2856, 0]], "relaxed_in": "r²SCAN", "starting_structure": "a calculated one, made by putting other elements into a structure from the Materials Project or the Crystallography Open Database and relaxing it with the learned potential PET-OMat"}, "ground_state": {"method": "r²SCAN", "program": "dft", "energy_above_hull_meV_per_atom": 4, "magnetic_order": "none"}, "notes_on_the_results": {"notes": ["In 10²¹ V/m², Vzz comes out as +0.64 (asymmetry 0.00) at Pd. That isn't given as a value, since it's what is left of large parts that cancel, on which our codes have disagreed.", "The remaining notes are on the crystal's structure and ground state.", "In our tests on compounds of Rh, Ir, Pd, Pt or Au with oxygen or a halogen, so narrow a gap in r²SCAN was typically 45 to 65% narrower than HSE06's, which may itself be too wide."]}, "run_times": {"this_property": ["r²SCAN single point with electric field gradients (10 atoms, 300 k-points): 9 s on 4 vCPUs (AMD EPYC)."]}}